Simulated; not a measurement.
{"formula": "NpTe3", "space_group": "Cmcm", "property": "orbital make-up of the electronic states", "method": {"name": "r²SCAN+rVV10, with Löwdin's projections of the states", "program": "our DFT code", "known_error": "In our tests on 61 crystals, our DFT code and VASP agreed within 0.05 eV on a centre and 1 point on a share nine times in ten, but another choice of orbitals often changes a share by 10 to 60% of itself, and typically moves a centre by 0.1 eV, or by 0.3 for an early metal's d and 0.7 for a metal's p."}, "notes": ["Our DFT code projects the states on free atoms' orbitals, made orthogonal by Löwdin's method, and our own script averages over energy, so counts and shares are approximate.", "A shell's centre is the mean energy of the middle 80% of its filled states, over all its element's atoms, and its marks are the means around their 10% and 90% points. Its count includes its share of the bonds, so a formally empty shell has one too.", "Energies are from the Fermi level, and states are counted down to −12 eV, or −17 for Np 6d, Te 5s and Te 5p. A shell may have gaps between its marks, so its centre is a mean and needn't be a level. Weight in a distant band can pull a mark far out, and the centre too.", "In reality the 5f states of Np are much changed by spin–orbit coupling and by correlation, which are left out, so their figures are only a rough guide.", "Densities of states are of both spins, and are converged to about 5%, except beside narrow peaks and in dips. Those at the Fermi level are averaged over about 0.1 eV, so beside a steep edge they take in its tail.", "The rest of the states lies in shells that aren't named, such as most elements' outer s, or in no orbital, as between the atoms. Most metals' empty p shells aren't projected on, so their neighbours' counts and shares take in part of that weight.", "The d shell of Np is wide enough to take in part of the neighbours' states, so its weight in the filled states and at the Fermi level can be too high.", "These states are calculated without spin–orbit coupling, which would split Te 5p.", "The remaining notes are on the crystal's structure and ground state.", "A partly filled 5f shell has several states in r²SCAN, and a calculation can end in one that is up to 0.1 eV per atom above the lowest, with another gap and another ranking of the magnetic orders. In our tests, r²SCAN's volumes for metals with moments on uranium, plutonium or americium ran from 6% too small to 15% too large.", "The ground state's moments on neptunium are the spins alone, without the orbital moments that spin–orbit coupling brings. The real moments on neptunium, and their order, may be quite different, and in many such metals they vanish.", "DFT can miss strong correlation in the 5f bands of neptunium, so the real states at the Fermi level may be quite different.", "r²SCAN+rVV10 can give a metal moments that are too large, or that the real one lacks, and can choose the wrong order."], "caution": "The crystal's structure or ground state is in some doubt; see the notes after the results.", "structure": {"cell": {"a": 4.352, "b": 25.942, "c": 4.372}, "sites": [["Np", "4c", 0, 0.1695, 0.25], ["Te", "4c", 0, 0.2956, 0.25], ["Te", "4c", 0, 0.5718, 0.25], ["Te", "4c", 0, 0.9271, 0.25]], "relaxed_in": "r²SCAN+rVV10", "starting_structure": "a calculated one from the Materials Project"}, "values": {"filled_shells": {"Np 6d": {"electrons_per_atom": 2.2, "centre_eV": null, "lower_mark_eV": null, "upper_mark_eV": -1.2}, "Np 5f": {"electrons_per_atom": 4.2, "centre_eV": -0.78, "lower_mark_eV": -1.7, "upper_mark_eV": -0.4}, "Te 5s": {"electrons_per_atom": 1.8, "centre_eV": -11.21, "lower_mark_eV": -12.9, "upper_mark_eV": -7.4}, "Te 5p": {"electrons_per_atom": 4.1, "centre_eV": -2.87, "lower_mark_eV": -5.4, "upper_mark_eV": -1.0}}, "states_at_the_fermi_level_per_eV_per_atom": 0.28, "mean_states_per_eV_per_atom_in_ranges_from_the_fermi_level": {"−1.5 to 0 eV": 1.08, "−0.3 to 0 eV": 0.38, "0 to 0.3 eV": 0.24, "0 to 1.5 eV": 0.6}, "shares_at_the_fermi_level_percent": {"Te 5p": 63, "Np 5f": 26, "Te 5s": 5, "Np 6d": 4, "the rest": 2}, "states_at_the_fermi_level_per_eV_per_atom_of_its_element": {"Np 6d": 0.042, "Np 5f": 0.29, "Te 5s": 0.017, "Te 5p": 0.24}}, "ground_state": {"method": "r²SCAN+rVV10", "program": "our DFT code", "energy_above_hull_meV_per_atom": 0, "magnetic_order": "antiferromagnetic", "kind_of_order_is_decided_in_this_method": false}, "notes_on_the_results": {"notes": ["Part of Np 6d lies far down, among the s bands, which pull its lower mark down to −11.0 eV, and can pull its centre too, which comes out at −3.61 eV, so neither is given as a value.", "Within 1.5 eV of the Fermi level the density of states, per eV and atom and averaged over about 0.1 eV, is highest (2.70) at −0.70 eV. It stays above half of that from −0.83 to −0.53 eV. Within 1.5 eV of the Fermi level it is lowest (0.23) at +0.60 eV.", "The remaining notes are on the crystal's structure and ground state.", "Spin–orbit coupling takes the ground state's density of states at the Fermi level from 0.28 to 0.36 per eV per atom.", "Its orders lie further apart than couplings of spins could put them, mostly by their fillings of the 5f orbitals, so the order is in doubt."]}, "run_times": {"this_property": ["Our DFT code, r²SCAN+rVV10 single point with density of states (16 atoms, 108 k-points, 605-point k-mesh for the density of states, spin-polarised): 17 min on 16 vCPUs (AMD EPYC)."]}}